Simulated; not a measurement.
{"formula": "FeRhSi", "space_group": "P4/nmm", "property": "magnetic ground state among collinear orders", "method": {"name": "r²SCAN", "program": "dft", "known_error": "On metals of V to Ni other than oxides and halides in our tests, it told rightly whether a magnet has a net moment or is an antiferromagnet in 82 of 96, made strong magnets' net moments 14% too large on average, and gave moments to 13 of 22 that have no magnetic order. Its competing phases and elements may have used any of our builds. Put on one zero, their energies agreed within 0.13 meV per atom in nine of ten, but about one magnetic run in fifty ended in another state."}, "notes": ["The moments are spins alone, and a site's is that within a sphere whose radius is about 0.4 of its atom's shortest bond.", "r²SCAN puts the magnetic metals Cr, Fe and Co too low in energy beside many of their compounds, so one that has been made can seem unstable, most of all where that element is among its competing phases.", "Plain r²SCAN's moments in the antiferromagnetic metals that we tested were about right where the measured ones are large, but 1 to 2 μB too high where those are about 2 μB or less. Plain r²SCAN also gives moments, small or large, to many metals that have no magnetic order."], "caution": "Some of these results are doubtful; see the notes after them.", "structure": {"origin_choice": 2, "cell": {"a": 3.474, "c": 6.295}, "sites": [["Fe", "2a", 0.75, 0.25, 0], ["Rh", "2c", 0.25, 0.25, 0.3534], ["Si", "2c", 0.25, 0.25, 0.7246]], "relaxed_in": "r²SCAN", "starting_structure": "a calculated one from the Alexandria database"}, "values": {"magnetic_order": "antiferromagnetic", "kind_of_order_is_decided_in_this_method": true, "net_moment_μB_per_formula_unit": 0.0, "site_moments_μB": {"Fe": [2.71, -2.71], "Rh": [0.19, -0.19], "Si": [0.05, -0.05]}, "list_of_orders": [{"order": "the ground state's order (spins opposed in none of the Fe–Fe pairs at 2.45 Å, none at 3.47 Å and all at 6.31 Å)", "energy_meV_per_magnetic_atom": -20}, {"order": "spins opposed in none of the Fe–Fe pairs at 2.45 Å, none at 3.47 Å and half at 6.31 Å", "energy_meV_per_magnetic_atom": -14.2}, {"order": "parallel spins", "energy_meV_per_magnetic_atom": 0}, {"order": "spins opposed in half of the Fe–Fe pairs at 2.45 Å, half at 3.47 Å and all at 6.31 Å", "energy_meV_per_magnetic_atom": 286}, {"order": "spins opposed in all of the Fe–Fe pairs at 2.45 Å, none at 3.47 Å and none at 6.31 Å (2.2 μB on Fe)", "energy_meV_per_magnetic_atom": 680}]}, "ground_state": {"method": "r²SCAN", "program": "dft", "energy_above_hull_meV_per_atom": 22}, "notes_on_the_results": {"notes": ["By their coarse meshes of k-points, the list's energies can be several meV off.", "Spins are parallel out to 5.49 Å, and opposed in all of the Fe–Fe pairs at 6.29 Å and in all at 6.76 Å. The spins form alternating (001) layers, 6.3 Å apart.", "This is the lowest state found from 11 collinear starts. The list's distances and energies, per Fe, are from rougher runs with fewer k-points, on the structure relaxed from parallel spins. With the two compared states relaxed and with the full k-points, this state lies 20 meV per Fe below parallel spins. The list leaves out further states, from +301 up."]}}